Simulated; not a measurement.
{"formula": "CaCuP2O7", "space_group": "P-1", "property": "magnetic ordering temperature, exchange couplings and magnons", "method": {"name": "r²SCAN+U (U = 3 eV on Cu) fit to collinear orders' energies, with a classical Monte Carlo", "program": "The DFT code and UppASD 6.0.2", "known_error": "Our tests had too few crystals with such spins to give its error."}, "notes": ["These values belong to the calculated collinear order, which may well not be the real one, and another order would have others.", "The couplings are from the energies of collinear orders, with the relaxed crystal held. 16 runs were made, in cells of up to 44 atoms. The k-meshes have 24 to 48 points.", "Without a U, this fit gave KCuF₃ five times its measured temperature, so with spins on Cu its temperatures may be far too high.", "The model leaves out anisotropy, which can hold a collinear order against a small gain.", "The Curie–Weiss temperature is much rougher than an ordering temperature, and can have the wrong sign where couplings compete.", "A coupling's neighbours are the number of such pairs that an atom of its first site has, on average.", "With the same couplings, quantum spins S would have mean-field and Curie–Weiss temperatures (S + 1)/S times as large as these classical ones.", "With a U the couplings and magnons may still be too strong. Classical spins order too low, which can hide that in the temperature.", "The remaining notes are on the crystal's structure and ground state.", "In our tests on ten oxides and oxychlorides of divalent Cu, the gap in r²SCAN with a U missed measured ones by 0.4 eV on average, and was from 1.0 too narrow to 0.4 too wide.", "r²SCAN+U can choose the wrong magnetic order, or give one to a crystal that really has none."], "caution": "Some of these results are doubtful; see the notes after them.", "structure": {"cell": {"a": 6.174, "b": 6.383, "c": 7.004, "alpha": 82.26, "beta": 89.17, "gamma": 68.22}, "sites": [["Ca", "2i", 0.2171, 0.2658, 0.3758], ["Cu", "2i", 0.2302, 0.8876, 0.8354], ["P", "2i", 0.2567, 0.7777, 0.3718], ["P", "2i", 0.3376, 0.3496, 0.8805], ["O", "2i", 0.1002, -0.0119, 0.2365], ["O", "2i", 0.1381, 0.6234, 0.4603], ["O", "2i", 0.1655, 0.594, 0.8732], ["O", "2i", 0.2481, 0.1974, 0.7844], ["O", "2i", 0.3747, 0.8612, 0.5173], ["O", "2i", 0.4489, 0.6239, 0.2428], ["O", "2i", 0.4405, 0.2452, 0.0849]], "relaxed_in": "r²SCAN+U (U = 3 eV on Cu)", "starting_structure": "a calculated one from the Materials Project"}, "values": {"neel_temperature_K": null, "mean_field_temperature_K": null, "curie_weiss_temperature_K": -16, "model_keeps_the_order": false, "magnon_bandwidth_meV": null, "mean_spins_with_what_they_induce_μB": {"Cu": 1.0}, "chief_couplings": [{"pair": "Cu–Cu", "distance_Å": 3.62, "neighbours": 1, "spins": "parallel", "J_meV": -0.06}, {"pair": "Cu–Cu", "distance_Å": 4.81, "neighbours": 1, "spins": "parallel", "J_meV": 0.26}, {"pair": "Cu–Cu", "distance_Å": 5.08, "neighbours": 1, "spins": "opposed", "J_meV": -2.42}, {"pair": "Cu–Cu", "distance_Å": 5.27, "neighbours": 1, "spins": "parallel", "J_meV": 0.17}, {"pair": "Cu–Cu", "distance_Å": 6.04, "neighbours": 1, "spins": "parallel", "J_meV": -0.04}, {"pair": "Cu–Cu", "distance_Å": 6.17, "neighbours": 2, "spins": "parallel", "J_meV": 0.02}, {"pair": "Cu–Cu", "distance_Å": 6.38, "neighbours": 2, "spins": "opposed", "J_meV": -1.06}]}, "ground_state": {"method": "r²SCAN+U", "program": "dft", "energy_above_hull_meV_per_atom": 13, "magnetic_order": "antiferromagnetic"}, "notes_on_the_results": {"notes": ["They are fitted to E = −Σ J e·e over pairs of unit vectors, so a positive J favours parallel spins. There are 7 couplings, out to 6.4 Å, which take in those of longer bonds. The fit misses the energies by 0.01 meV per spin, where those energies span 4.6 meV per spin.", "All of one atom's couplings add up to: Cu +4.92 meV. In such a sum each counts as positive where it favours this order. In the model, parallel spins lie 4.6 meV per spin above this order, with the structure held.", "Cooled in UppASD, the model ends in another collinear order, 0.05 meV per spin below this order. That gain is 2.1% of the cooled state's energy. In that state the Cu–Cu pairs at 3.62 Å that are parallel in this order have a mean cosine of −1.00, and the Cu–Cu pairs at 6.17 Å that are parallel in this order have a mean cosine of −1.00.", "In a classical Monte Carlo (UppASD) the cooled state orders at 6.5 K, against 19 K in mean field. Since that state isn't the collinear order that was calculated, neither of its temperatures is given as a value. In one direction the order has next to no stiffness, so the Monte Carlo's figure depends much on the shape of the sample that was simulated, and isn't given as a value.", "The remaining notes are on the crystal's structure and ground state.", "The crystal lies 13 meV per atom above another structure of this formula, a measured one (COD 1001428) in space group P2_1/c."]}, "run_times": {"this_property": ["r²SCAN+U single point, 16 runs (spin-polarised): from 12 s (22 atoms, 48 k-points) to 28 s (44 atoms, 24 k-points) on 16 vCPUs (AMD EPYC), summing to 5.8 min.", "UppASD, classical Heisenberg Monte Carlo temperature scan with the model's ground state (4 spins and 18 couplings per cell, supercells of some thousands of spins): 32 s on 16 vCPUs (AMD EPYC).", "Together these used 1.7 vCPU-hours."]}}